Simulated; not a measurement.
{"formula": "Sr2Bi2O2S3", "space_group": "C2/m", "property": "point defect", "of": {"defect": "La on Sr's site"}, "method": {"name": "HSE06 supercell at one k-point, with the atoms held where r²SCAN left them after a search in PBEsol, and corrected for its size", "program": "VASP 6.6.1, with our DFT code for the band gap and the permittivities, and pydefect 0.10.1 for the correction"}, "notes": ["Charges from +1 to −1 were calculated, in a supercell of 54 atoms whose images lie 10.0 Å apart. There, at one mean-value k-point, away from Γ, VASP relaxed eleven defect structures with PBEsol, and then, with r²SCAN, the best at each charge that the defect held. A relaxation stops, often at its first step in the second functional, once it is predicted to gain under 4 meV more in the first or 8 meV in the second, and that gain is counted. One that runs out of steps may have up to 50 meV left. The size correction (after Kumagai and Oba) uses a static permittivity of 12 to 109 by axis.", "This La has its usual valence at a charge of +1, so at −1 the last electrons may be trapped on the host's atoms beside it. Only the nearest neighbours are listed, so longer bonds may be left out.", "The remaining notes are on the crystal's structure and ground state.", "Without spin–orbit coupling, the gap in r²SCAN of a compound of Pb, Bi or Po can be far wider than the real one, as it is in PbTe and Bi₂Te₃.", "With spin–orbit coupling a gap in r²SCAN is usually too narrow, so it needn't be nearer the real one than the gap without."], "caution": "Some of these results are doubtful; see the notes after them.", "values": {"host_band_gap_eV": 2.08, "stable_charges": [1, -1], "transition_levels": [{"charges": "+1/-1", "above_valence_band_eV": 1.84, "below_conduction_band_eV": 0.23}]}, "structure": {"cell": {"a": 13.143, "b": 3.981, "c": 9.514, "beta": 124.19}, "sites": [["Sr", "4i", 0.0981, 0, 0.3913], ["Bi", "4i", 0.3079, 0, 0.8642], ["O", "4i", 0.313, 0, 0.6509], ["S", "2a", 0, 0, 0], ["S", "4i", 0.3705, 0, 0.2865]], "relaxed_in": "r²SCAN", "starting_structure": "a calculated one, made by putting other elements into a structure from the Materials Project or the Crystallography Open Database and relaxing it with the learned potential PET-OMat"}, "ground_state": {"method": "r²SCAN", "program": "our DFT code", "energy_above_hull_meV_per_atom": 0, "magnetic_order": "none"}, "notes_on_the_results": {"notes": ["VASP then ran HSE06 on three of the defect's structures and on the perfect cell, with the atoms held. Those are the states that were stable in r²SCAN or might become so, with any other spin that lay lowest in PBEsol but that neither of the two could hold, and the hybrid hasn't tested any other charge. The valence-band top is the perfect cell's highest level, moved by r²SCAN's step from its k-point to the true top, and the gap of 2.1 eV is HSE06's by our DFT code. These values leave out spin–orbit coupling, which narrows the ground state's gap by 0.47 eV.", "As the Fermi level rises through the gap, the defect's charge goes from +1 to −1. (+1/−1) lies 1.84 eV above the valence-band top and 0.23 eV below the conduction-band bottom. It takes more than one electron at once (negative U), and there the charge 0 lies 0.19 eV higher.", "Counting from the valence-band top, the study from r²SCAN's energies, in the same gap, has (+1/−1) at 1.86 eV.", "At a charge of +1, it has 3 O at 2.32 to 2.38 Å and 3 S at 3.16 to 3.25 Å, where Sr had 3 O at 2.45 to 2.50 Å and 3 S at 3.18 to 3.25 Å. At a charge of −1, it has 3 O at 2.33 to 2.36 Å and 3 S at 2.89 to 3.36 Å, where Sr had 3 O at 2.45 to 2.50 Å and 3 S at 3.18 to 3.25 Å, and one S atom has moved 0.8 Å towards the defect's site.", "Where La has a partly filled d or f shell, its levels are less sure, since its structures and spins come from semilocal functionals, and a hybrid too can misplace such a shell. At a charge of −1 the extra electrons spread widely from each of the search's usual starting structures that settled in PBEsol, whose conduction band lies too low. So four distorted starting structures were relaxed again at a k-point where that band lies 0.55 eV higher. The lowest structure that kept those electrons localised was relaxed in r²SCAN at the usual k-point, and kept them there too."], "on_the_method": {"known_error": "Twenty donors' levels were 0.13 eV from measured ones on average, but the eight deeper than 0.1 eV were 0.3 off and the worst 1.2."}}, "run_times": {"this_property": ["Our DFT code, r²SCAN single point (9 atoms, 48 k-points): 7 s on 4 vCPUs (AMD EPYC).", "Our DFT code, HSE06 single point with band energies (9 atoms, 54 k-points, bands at 4 k-points): 1.7 min on 16 vCPUs (Intel Xeon).", "Our DFT code, r²SCAN single point with band energies (9 atoms, 108 k-points, bands at 4 k-points): 9 s on 4 vCPUs (Intel Xeon 6975P-C).", "Our DFT code, r²SCAN DFPT Γ-point phonons, permittivity and Born charges with their ground state (9 atoms, 81 k-points, further k-points of its own for the field's response): 54 s on 16 vCPUs (AMD EPYC).", "Our DFT code, r²SCAN DFPT Γ-point phonons with their ground state (9 atoms, 300 k-points): 41 s on 16 vCPUs (AMD EPYC).", "pydefect, finite-size charge corrections, 14 runs: 1 to 3 s each on 4 vCPUs (AMD EPYC), summing to 27 s.", "Its runs, timed or not, include those on the perfect crystal, and the semilocal search for the defect's structures."]}}